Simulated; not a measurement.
{"kind": "a ferroelectric domain wall's energy and its barrier to moving", "material": "AlP", "phase": "wurtzite (P6₃mc), whose non-polar parent has flat hexagonal layers. That phase is assumed, and needn't be the stable one, nor switch in practice", "condition": "a bulk crystal strained across its polar axis, by +3% in both directions, with c relaxed, as in a film", "wall": "180° wall on (31-40), an IDB* with a kink every 3½ cells, whose step moves those kinks", "method": "Plane-wave PAW DFT at 0 K, with no applied field and no zero-point energy, in our DFT code, whose builds are named with the runs below. The main method is r²SCAN+rVV10, on whose forces the structures were relaxed. The periodic cell has 140 sites and two walls, and is 33 Å long. Its first two vectors are the single domain's, and its third was free, under that domain's own stress, so that the energies are enthalpies. The two domains were joined at a plane and relaxed, from 3 starts. The learned potential PET-MAD then relaxed 15 shaken or shifted copies of one wall, and DFT tried 1 of the other forms that it found. The step is a climbing elastic band of 7 images, on which one wall moves by 0.95 Å to its next like place, everywhere at once. PET-MAD relaxed 4 starting paths, and DFT 2 of them, with steps that the potential proposed. All that was done again in r²SCAN and PBEsol, each from its own relaxed crystal. The values in LDA and HSE06 are single points on the main method's structures, stretched to each one's own lattice, which tend to agree better than separate relaxations would. Our DFT code's energies are on a 3×2×1 k-mesh through Γ, where the relaxations had it shifted, at a cutoff of 300 eV. Its search for lower electronic states was on for each of those points, which were closed shells, without spin. A real wall moves far more easily, by small nuclei and with the help of heat.", "numerical_checks": "In a few early wurtzites and PbTiO₃, VASP's wall energies and barriers on the same structures lay within 3% of these. In 19 walls a search three times as wide changed no energy by over 0.1%, and lowered no barrier by over 3.4 mJ/m² (7%). In short cells of 17 wurtzites and PbTiO₃ the RPA's wall energies lay 3 to 14% over r²SCAN's, and its barriers within 9%. In AgI, CuI and CuBr its energies were 25 to 290% higher, and its barriers up to 41%. In nine fluorites its energies lay within 3%, but for the Pbca wall's, which were about 10 mJ/m² (35 to 71%) lower, and its barriers were up to 54% higher. In longer cells GaN's values moved by under 1%, and the energy and barrier of PbTiO₃'s 90° wall by 1.5 and 11%.", "series": ["The 180° wall on (31-40), an IDB* with a kink every 3½ cells, whose step moves those kinks, in bulk AlP that is strained across its polar axis, changing the biaxial strain"], "lab_check": "No measured barrier or binding energy was found, nor any directly measured wall energy, so those are unchecked. The main method met five of six marks on walls' structure and gap, which were set beforehand. At GaN's (10-10) wall one domain's Ga layers lie 7.5 pm along c from the other's N layers, against a measured 8 ± 1 (7% less), and the wall expands by 4.7 pm, against 0 ± 4, which is the miss (1.7% of the planes' spacing; Labat et al., doi:10.1021/acsnano.5b03857). That plane is lower than (11-20), as is seen. The gap there is unchanged within 0.4%, where luminescence suggests a fall of 0.55% (arXiv:1607.04036). That met its mark only barely, so small changes of a gap shouldn't be trusted. In GaN with 31% Sc, the steps between facing columns are 2% larger for the metals, and 15% smaller for N, than those imaged in a film that its authors modelled at that share (arXiv:2312.08645).", "wall_energy_mJ_per_m2": {"r²SCAN+rVV10": 190.7, "r²SCAN": 180.4, "PBEsol": 174.4, "LDA": 185.1, "HSE06": 179.8}, "barrier_to_one_step_mJ_per_m2": {"r²SCAN+rVV10": 104.4, "r²SCAN": 105.4, "PBEsol": 93.9, "LDA": 96.7, "HSE06": 104.4}, "agreement": "The methods agree on the sign of the wall's energy, and span 9% of the largest value. The methods agree on the sign of the barrier, and span 11% of the largest value.", "frame": "The wall lies in the xy plane, with the domain A above it and B below, and a step moves it upwards, so that B grows. From the non-polar parent, A's cations are shifted against its anions towards +x, and B's towards −x, and at a 90° wall both towards +z as well. A row is a line of atoms along x.", "in_r²SCAN+rVV10": {"single_domain": {"lattice_Å": {"a": 3.975, "c": 6.258}, "tensile_stress_GPa": {"a": 5.6, "c": 0.0}, "change_of_polarisation_as_the_wall_passes_by_Berry_phases_µC_per_cm2": 173.4}, "expansion_across_the_wall_pm": 7, "offset_of_A's_cation_lattice_from_B's_along_x_and_y_pm": [100, 0], "rows_across_the_wall": {"columns": "element, height above the wall (Å), shift along x (Å) from the middle of its three anions in the basal plane and the two along c", "rows": ["Al -7.8 -0.746", "Al -7.5 -0.746", "Al -6.8 -0.746", "Al -6.5 -0.746", "Al -5.9 -0.748", "Al -5.6 -0.745", "Al -4.9 -0.750", "Al -4.6 -0.747", "Al -4.0 -0.750", "Al -3.7 -0.746", "Al -3.0 -0.749", "Al -2.7 -0.742", "Al -2.1 -0.654", "Al -1.8 -0.744", "Al -1.1 -0.657", "Al -0.8 -0.648", "Al -0.2 -0.652", "Al 0.2 0.652", "Al 0.8 0.648", "Al 1.1 0.657", "Al 1.8 0.744", "Al 2.1 0.654", "Al 2.7 0.742", "Al 3.0 0.749", "Al 3.7 0.746", "Al 4.0 0.750", "Al 4.6 0.747", "Al 4.9 0.750", "Al 5.6 0.745", "Al 5.9 0.749", "Al 6.5 0.746", "Al 6.8 0.746", "Al 7.5 0.746", "Al 7.8 0.746", "Al 8.4 0.746"]}, "bonds_and_charges": {"about": "An ion's neighbours are the counter-ions within 1.27 times the mean of its three shortest bonds.", "in_a_domain": {"Al": {"ions_by_number_of_neighbours": {"4": 2}, "shortest_mean_longest_bond_Å": [2.382, 2.406, 2.413], "least_and_most_Bader_charge": [2.19, 2.19]}, "P": {"least_and_most_Bader_charge": [-2.19, -2.19]}}, "within_2.9_Å_of_the_wall": {"Al": {"ions_by_number_of_neighbours": {"4": 12}, "shortest_mean_longest_bond_Å": [2.374, 2.402, 2.428], "least_and_most_Bader_charge": [2.19, 2.2]}, "P": {"least_and_most_Bader_charge": [-2.2, -2.19]}}, "the_same_at_the_top_of_the_step": {"Al": {"ions_by_number_of_neighbours": {"3": 1, "4": 11}, "shortest_mean_longest_bond_Å": [2.365, 2.399, 2.43], "least_and_most_Bader_charge": [2.11, 2.21]}, "P": {"least_and_most_Bader_charge": [-2.21, -2.11]}}}, "step": {"wall's_area_in_the_cell_Å2": 89.7, "images'_energies_meV": [0, 255, 582, 453, 269, 452, 581, 255, 0], "share_of_the_step's_dipole_by_formal_charges": [0.0, 0.11, 0.27, 0.39, 0.5, 0.61, 0.73, 0.89, 1.0], "furthest_move": "Al, by 1.01 Å", "order": "The cell's 2 moving rows go one after another.", "field_that_would_tilt_every_image_below_the_start_to_first_order_MV_per_cm": 26.0}}, "in_r²SCAN": {"lattice_Å": {"a": 3.982, "c": 6.269}, "tensile_stress_GPa": {"a": 5.6, "c": 0.0}, "change_of_polarisation_as_the_wall_passes_by_Berry_phases_µC_per_cm2": 172.9}, "in_PBEsol": {"lattice_Å": {"a": 3.976, "c": 6.243}, "tensile_stress_GPa": {"a": 5.2, "c": 0.0}, "change_of_polarisation_as_the_wall_passes_by_Berry_phases_µC_per_cm2": 172.6}, "band_edges": {"about": "On the k-mesh, with the potentials lined up in the middles of the domains.", "r²SCAN+rVV10": {"gap_of_a_single_domain_eV": 1.984, "gap_of_the_cell_with_walls_eV": 1.913, "shifts_of_its_valence_and_conduction_edges_eV": [0.07, 0.0]}, "HSE06": {"gap_of_a_single_domain_eV": 2.401, "gap_of_the_cell_with_walls_eV": 2.327, "shifts_of_its_valence_and_conduction_edges_eV": [0.07, -0.01]}}, "structure_in_r²SCAN+rVV10": {"about": "The atoms within 5.5 Å of the plane where the domains were joined, in Å.", "cell": [[6.258, 0.0, 0.0], [0.0, 14.331, 0.0], [0.0, 8.269, 33.559]], "atoms": ["Al 2.702 -1.225 -4.975", "P 0.320 -1.220 -4.960", "Al -0.425 7.054 -4.647", "P 3.450 7.045 -4.651", "Al 2.702 9.248 -4.016", "P 0.320 9.256 -4.002", "Al -0.425 3.200 -3.692", "P 3.455 3.192 -3.705", "Al 2.702 5.387 -3.063", "P 0.326 5.399 -3.059", "Al -0.424 -0.664 -2.727", "P 3.459 -0.676 -2.751", "Al 2.695 1.521 -2.154", "P 0.304 1.538 -2.119", "Al -0.424 9.814 -1.769", "P 3.460 9.798 -1.791", "Al 2.695 11.993 -1.192", "P 0.306 12.012 -1.152", "Al -0.429 5.987 -0.849", "P 3.440 5.954 -0.848", "Al 2.697 8.139 -0.224", "P 0.311 8.164 -0.192", "Al 0.577 2.097 0.225", "P 2.964 2.073 0.193", "Al 3.704 4.249 0.850", "P -0.165 4.282 0.849", "Al 0.580 12.575 1.194", "P 2.969 12.556 1.154", "Al 3.699 0.423 1.770", "P -0.185 0.439 1.793", "Al 0.580 8.716 2.155", "P 2.970 8.699 2.120", "Al 3.699 10.901 2.729", "P -0.185 10.913 2.753", "Al 0.573 4.849 3.064", "P 2.949 4.837 3.059", "Al 3.700 7.037 3.693", "P -0.181 7.044 3.706", "Al 0.573 0.988 4.017", "P 2.955 0.980 4.004", "Al 3.700 3.183 4.648", "P -0.175 3.192 4.652", "Al 0.573 11.461 4.976", "P 2.954 11.456 4.962"]}, "run_times": ["r²SCAN+rVV10 relaxation of the unit cell in our DFT code, with starts or steps proposed by the learned potential PET-MAD, and its Berry phases, 2 runs (4 atoms): 19 to 37 s each on 8 vCPUs (AMD EPYC, Intel Xeon).", "r²SCAN+rVV10 relaxations and elastic bands of a clean wall in our DFT code, with starts or steps proposed by the learned potential PET-MAD (140 atoms): 1,711 s on 16 vCPUs (Intel Xeon).", "r²SCAN+rVV10 single points in our DFT code, with a search for lower electronic states (140 atoms): 225 s on 16 vCPUs (Intel Xeon).", "LDA relaxation of the unit cell in our DFT code, with starts or steps proposed by the learned potential PET-MAD, and its Berry phases, 2 runs (4 atoms): 44 to 110 s each on 8 vCPUs (Intel Xeon).", "LDA single points in our DFT code, with a search for lower electronic states (140 atoms): 55 s on 16 vCPUs (Intel Xeon).", "HSE06 relaxation of the unit cell in our DFT code, with starts or steps proposed by the learned potential PET-MAD, 2 runs (4 atoms): 43 to 102 s each on 8 vCPUs (Intel Xeon).", "HSE06 single points in our DFT code, with a search for lower electronic states (140 atoms): 30 s on one H100.", "r²SCAN relaxation of the unit cell in our DFT code, with starts or steps proposed by the learned potential PET-MAD, and its Berry phases, 2 runs (4 atoms): 16 to 29 s each on 8 vCPUs (AMD EPYC).", "r²SCAN relaxations and elastic bands of a clean wall in our DFT code, with starts or steps proposed by the learned potential PET-MAD (140 atoms): 2,705 s on 16 vCPUs (Intel Xeon).", "r²SCAN single points in our DFT code, with a search for lower electronic states (140 atoms): 150 s on 16 vCPUs (Intel Xeon).", "PBEsol relaxation of the unit cell in our DFT code, with starts or steps proposed by the learned potential PET-MAD, and its Berry phases, 2 runs (4 atoms): 33 to 37 s each on 8 vCPUs (Intel Xeon).", "PBEsol relaxations and elastic bands of a clean wall in our DFT code, with starts or steps proposed by the learned potential PET-MAD (140 atoms): 519 s on 16 vCPUs (AMD EPYC).", "PBEsol single points in our DFT code, with a search for lower electronic states (140 atoms): 58 s on 16 vCPUs (Intel Xeon)."]}